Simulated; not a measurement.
{"formula": "RbMgCl3", "space_group": "P6_3/mmc", "property": "spin–orbit splittings at the band edges", "method": {"name": "r²SCAN with spin–orbit coupling", "program": "dft", "known_error": "In our tests on 11 semiconductors with no atom heavier than tellurium, r²SCAN's split-off energies were typically 5% under the measured ones (in Carrier and Wei, arXiv:cond-mat/0403409), while its gaps are usually too narrow, and its spin splittings have had only one test against measurement (Sakano et al., arXiv:1205.3005)."}, "notes": ["The bands, and so the gap, were made self-consistent with spin–orbit coupling, with no atom moved.", "The crystal has an inversion, which with time reversal keeps every level twofold, so no band's spins are split.", "The remaining notes are on the crystal's structure and ground state.", "The gap of a halide in r²SCAN+rVV10 is typically 25 to 35% too narrow, by our tests."], "values": {"r²SCAN_gap_without_the_coupling_eV": 5.89, "r²SCAN_gap_with_the_coupling_eV": 5.89, "valence_top_at": "Γ", "conduction_bottom_at": "Γ", "valence_spin_splitting_meV": 0, "valence_spin_splitting_coefficient_α_eV_Å": 0, "conduction_spin_splitting_meV": 0, "conduction_spin_splitting_coefficient_α_eV_Å": 0}, "structure": {"cell": {"a": 7.036, "c": 11.773}, "sites": [["Rb", "2a", 0, 0, 0], ["Rb", "2c", "1/3", "2/3", 0.25], ["Mg", "4f", "1/3", "2/3", 0.6184], ["Cl", "6g", 0.5, 0, 0], ["Cl", "6h", 0.8274, 0.6548, 0.25]], "relaxed_in": "r²SCAN+rVV10", "starting_structure": "a calculated one from the Materials Project"}, "ground_state": {"method": "r²SCAN+rVV10", "program": "dft", "energy_above_hull_meV_per_atom": 0, "magnetic_order": "none"}, "notes_on_the_results": {"notes": ["Without the coupling, neither edge is a threefold level that lies clear of the other bands, so no split-off energy is given."]}, "run_times": {"this_property": ["r²SCAN single point, 2 runs (20 atoms): 12 s (32 k-points) and 21 s (108 k-points) on 4 vCPUs (AMD EPYC).", "r²SCAN single point with band energies (20 atoms, 32 k-points, bands at 21 k-points): 7 s on 16 vCPUs (AMD EPYC).", "r²SCAN single point with band energies (20 atoms, 32 k-points, bands at 3 k-points): 34 s on 4 vCPUs (Intel Xeon).", "r²SCAN+SOC single point with band energies (20 atoms, 32 k-points, with a search for the band edges over many further k-points): 18 s on 16 vCPUs (AMD EPYC).", "Together these used 11 vCPU-minutes."]}}